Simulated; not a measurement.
{"step": "TiCl4* → TiCl3* + Cl*", "face": "Al₃Ti(110)", "about": "Part of a network of reactions for the thermal atomic layer deposition of Al3Ti on itself. The slab was cut from the crystal at rev-vdW-DF2's lattice (a = 3.833, c = 8.610 Å), and is 8.1 Å thick, with its lowest 57% of atoms held and Al outermost. In rev-vdW-DF2 it had the lowest surface energy of 23 endings of 9 low-index faces that aren't polar, each in its smallest cell, at chemical potentials midway between those of the film's equilibria with its two neighbouring solids. In rev-vdW-DF2's tests of this slab with Cl, CO and an adatom, a finer k-mesh than the energies' moved an energy of adsorption by up to 0.03 eV (1.9%), a wider cell (where the site was the same) by 0.007 eV (0.5%), and more held layers by 0.07 eV (4.5%), where the percentages are of those energies' mean size.", "method": "Plane-wave PAW DFT in our DFT code. rev-vdW-DF2 made the structures and vibrations, from starts that learned potentials proposed, and r²SCAN+rVV10, optB88-vdW and RPBE are single points on those structures. optB88-vdW is close kin to rev-vdW-DF2, so their agreement shows little, and RPBE has no dispersion, so it binds large fragments too weakly. A star marks what is adsorbed. Each fragment is alone in its cell on a clean face, where a film that grows is crowded and rough. Energies are electronic, with no zero-point energy unless they say so. The slab is Al66Ti18, with its lowest 48 atoms held, in a cell of 1.40 nm² by 25 Å, with a dipole correction. Its k-mesh is 2×2 shifted for structures and 3×3 shifted for energies, which are extrapolated from a Gaussian smearing of 0.2 eV. Each energy had a search for lower electronic states. rev-vdW-DF2's also tested for a magnet, and the other methods have spin only where it found one. Wavenumbers are with the slab held still, so by the reduced mass the stretch of a bond to one of its atoms is too low, by up to about half where that atom is much the lighter. Reactants and products are each at their lowest found, and apart, from runs that aren't among those timed here. For a metal complex that any cycle doses, a whole silane, H2, O2, O3 and N2O, that is only among the forms in which it lands from the gas. Free molecules and solids were relaxed in rev-vdW-DF2 too, in cells and meshes of their own, and each method has one cutoff for them and the slab. Atoms count as bonded within 1.22 times the sum of their covalent radii plus 0.1 Å, and hollows of different stacking aren't told apart.", "search": "The learned potential PET-MAD began 18 scans and 40 guesses with the bonds half made, and refined the lowest, which it also tried at 24 other places. Another learned potential climbed from 32 copies of the lowest tops. DFT tried 3 of the lowest paths, and a lower one may exist. Moves between sites and conformers are taken to be faster than the step. One calculator jumped between all these structures, which is the likely cause of any warning on its trajectory's energy.", "known_errors": ["Against 15 barriers of small molecules on Ru, Rh, Ir and NiAl, derived from measurements (three are those of functionals that match molecular beams, one of them RPBE), the mean absolute error was 0.41 eV (46% of the mean size) in rev-vdW-DF2, 0.50 (55%) in r²SCAN+rVV10, 0.35 (39%) in optB88-vdW and 0.16 (18%) in RPBE. On average rev-vdW-DF2 put the 7 from the gas 0.56 eV (77%) too low, the 5 splittings on the surface 0.29 eV (31%) too low and the 3 recombinations 0.28 eV (22%) too high. In rev-vdW-DF2, 29 differences between them of over 0.2 eV (0.87 on average) were 58% off, and 86% had the right sign. So rev-vdW-DF2 missed our pass mark (0.2 eV and 25%, with differences under 50% off and 85% right in sign). RPBE met it. Trends between faces are barely tested. No measured case had a halogen, a precursor or a large ligand, or was on Mo or a silicide.", "In all 26 whole reactions that were checked against tabulated enthalpies (of metal halides, carbonyls and RuO₄), all four methods put the way from the gaseous precursor to the film too far uphill, by a mean 1.6 to 1.9 eV a molecule (47% to 57% of the mean size). Their spread doesn't show this error, and how it's shared among the steps is unknown.", "A random 162 steps were searched again on PET-MAD alone, about three times as hard and from another seed. In rev-vdW-DF2 its top was over 0.1 eV lower (about 14% of a typical barrier) in 24, and that much higher in 11. Only 10 of the lower ones were converged saddles that lead to the products, and those were at most 0.5 eV lower.", "As a test of the program alone, VASP made r²SCAN+rVV10 single points on the same structures for 1099 steps of smaller fragments without spin. Its barriers differed from our DFT code's by a mean 0.004 eV (0.6% of their mean size), and by at most 0.03."], "outcome": "The top is a saddle that was converged on DFT's forces, with a negative curvature along its mode. DFT relaxations from its two sides gave the structures before and after it. Those could stop at 0.05 eV/Å, so either may be a shelf and no true minimum.", "top_above_the_reactants_eV": {"rev-vdW-DF2": 0.56, "r²SCAN+rVV10": 0.51, "optB88-vdW": 0.54, "RPBE": 0.4, "range": "0.16 eV, 32% of their mean size (0.05 eV without RPBE)"}, "top_above_the_free_molecule_eV": {"rev-vdW-DF2": -1.78, "r²SCAN+rVV10": -1.96, "optB88-vdW": -1.83, "RPBE": -0.67, "range": "1.29 eV, 83% of their mean size (0.18 eV without RPBE)", "signs": "agree"}, "reaction_energy_eV": {"rev-vdW-DF2": 0.41, "r²SCAN+rVV10": 0.31, "optB88-vdW": 0.4, "RPBE": 0.24, "range": "0.17 eV, 50% of their mean size (0.10 eV without RPBE)", "signs": "agree"}, "rates": {"about": "By transition-state theory, at kT/h over the highest in free energy of the top and the two sides, with no tunnelling, diffusion or count of equivalent paths. Where two fragments meet, a constant is per site, and is to be multiplied by both coverages. The adsorbate's atoms vibrate harmonically on a rigid slab, with imaginary modes and those under 50 cm⁻¹ raised to that, which understates the entropy of what is loosely bound.", "°C": [200, 300, 400], "forward": {"rev-vdW-DF2_zero_point_change_to_the_top_eV": -0.02, "rev-vdW-DF2_prefactor_over_the_top_at_300_°C_per_s": "1.8e+13", "log10_rate_constant_per_s": {"rev-vdW-DF2": [7.5, 8.5, 9.2], "r²SCAN+rVV10": [8.0, 9.0, 9.6], "optB88-vdW": [7.7, 8.7, 9.4], "RPBE": [9.2, 9.9, 10.4], "range": [1.7, 1.4, 1.2], "range_without_RPBE": [0.5, 0.5, 0.4]}}, "backward": {"rev-vdW-DF2_zero_point_change_to_the_top_eV": 0.0, "rev-vdW-DF2_prefactor_over_the_top_at_300_°C_per_s": "2.3e+12", "log10_rate_constant_per_s": {"rev-vdW-DF2": [10.8, 11.0, 11.2], "r²SCAN+rVV10": [10.3, 10.7, 10.9], "optB88-vdW": [11.0, 11.2, 11.4], "RPBE": [10.6, 10.9, 11.1], "range": [0.7, 0.5, 0.5], "range_without_RPBE": [0.7, 0.5, 0.5]}}, "from_the_gas": {"about": "Of an ideal gas that is trapped at every collision, and then either leaves or takes this step, on 15 sites a nm².", "collisions_per_site_and_s_at_10_Pa": [5900.0, 5300.0, 4900.0], "log10_chance_per_collision": {"rev-vdW-DF2": [0.0, 0.0, 0.0], "r²SCAN+rVV10": [0.0, 0.0, 0.0], "optB88-vdW": [0.0, 0.0, 0.0], "RPBE": [0.0, 0.0, -0.1], "range": [0.0, 0.0, 0.1], "range_without_RPBE": [0.0, 0.0, 0.0]}}}, "in_rev-vdW-DF2": {"apart": {"TiCl4*": "Ti to 4 Al and 1 Ti; Cl to 1 Al (×4)", "TiCl3*": "Ti to 4 Al and 1 Ti; Cl to 1 Al (×3)", "Cl*": "Cl to 2 Al"}, "along_the_path": {"before": {"eV_against_the_top_on_the_structures_mesh": -0.55, "parting_Ti1–Cl3_Å": 2.43, "bonded": "Ti to 4 Al and 1 Ti; Cl to 1 Al (×4)"}, "top": {"eV_against_the_top_on_the_structures_mesh": 0.0, "parting_Ti1–Cl3_Å": 4.12, "bonded": "Ti to 4 Al and 1 Ti; Cl to 1 Al (×4)"}, "after": {"eV_against_the_top_on_the_structures_mesh": -0.03, "parting_Ti1–Cl3_Å": 4.88, "bonded": "Ti to 4 Al and 1 Ti; Cl to 1 Al (×4)"}}, "at_the_top": {"bonds_to_the_slab_Å": {"Ti1–Ti(s)": [2.67], "Ti1–Al(s)": [2.87, 2.92, 2.96, 3.02], "Cl2–Al(s)": [2.38], "Cl3–Al(s)": [2.22], "Cl4–Al(s)": [2.47], "Cl5–Al(s)": [2.38]}, "own_bonds_Å": {"Ti1–Cl2": 2.42, "Ti1–Cl4": 2.33, "Ti1–Cl5": 2.4}, "bader_charge_e": -1.86, "bader_charges_e": {"Ti1": 1.17, "Cl2": -0.75, "Cl3": -0.82, "Cl4": -0.72, "Cl5": -0.76}, "work_function_eV": {"clean": 4.3, "with_it": 4.79}, "d_band_centre_of_the_bonded_atoms_when_clean_eV": 1.23, "moment_of_the_cell_μB": 0.48, "largest_move_of_a_slab_atom_Å": 0.17, "wavenumbers_cm-1": "36i 46 56 66 85 98 125 140 154 171 179 262 273 288 345", "structure_Å": "Ti1 0.00 0.00 1.44; Cl2 -1.62 1.53 2.37; Cl3 3.39 -2.19 2.26; Cl4 1.77 1.23 2.32; Cl5 -1.11 -1.89 2.42; Ti(s) 0.04 -0.04 -1.24; Al(s) -1.36 -2.25 0.08; Al(s) 1.44 2.12 0.04; Al(s) 1.41 -2.21 -0.06; Al(s) -1.36 2.14 0.08; Al(s) 4.13 -2.19 0.16"}}, "doubts": ["Some of these results are doubtful; see the notes after them."], "notes_on_the_results": {"doubts": ["TiCl3* has a moment in r²SCAN+rVV10 that differs from rev-vdW-DF2's by over 2 μB, so that energy may include the slab's own magnetism.", "The top has a moment in r²SCAN+rVV10 that differs from rev-vdW-DF2's by over 2 μB, so that energy may include the slab's own magnetism."]}, "run_times": ["a search for a fragment's poses with the learned potential PET-MAD (89 atoms): 658 s on 16 vCPUs (AMD EPYC).", "a search for a step's saddles with the learned potential PET-MAD (89 atoms): 764 s on 16 vCPUs (AMD EPYC).", "rev-vdW-DF2 search for a saddle and its ends in our DFT code, with the learned potential PET-MAD choosing the steps, 2 runs (89 atoms): 613 to 2,431 s each on 16 vCPUs (AMD EPYC).", "rev-vdW-DF2 relaxation of a slab in our DFT code (84 atoms): 22 s on 16 vCPUs (AMD EPYC).", "rev-vdW-DF2 single point on a slab in our DFT code, with a search for lower electronic states, 3 runs (84 to 89 atoms): 16 to 228 s each on 16 vCPUs (AMD EPYC).", "r²SCAN+rVV10 single point on a slab in our DFT code, with a search for lower electronic states, 2 runs (84 to 89 atoms): 87 to 733 s each on 16 vCPUs (AMD EPYC).", "optB88-vdW single point on a slab in our DFT code, with a search for lower electronic states, 2 runs (84 to 89 atoms): 23 to 170 s each on 16 vCPUs (AMD EPYC).", "RPBE single point on a slab in our DFT code, with a search for lower electronic states, 2 runs (84 to 89 atoms): 21 to 169 s each on 16 vCPUs (AMD EPYC, Intel Xeon).", "searches for saddles and their ends with a learned potential, and not DFT (89 atoms): 7 s on one shared H100.", "rev-vdW-DF2 force constants of an adsorbate by finite differences in our DFT code (89 atoms): 467 s on 16 vCPUs (AMD EPYC)."]}